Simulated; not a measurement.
{"material": "monolayer WSi₂N₄ on Pt(100)", "family": "contacts to monolayer semiconductors", "design": {"channel": "WSi2N4", "contact": "Pt", "face": "(100)"}, "system": "monolayer WSi₂N₄ on Pt(100)", "channel": "WSi₂N₄", "contact": "Pt", "contact_structure": "fcc", "contact_face": "(100)", "method": "One unstrained sheet on a slab of the contact, relaxed in r²SCAN+rVV10 by our DFT code, with 0.1 eV of Gaussian smearing, from a structure that the learned potential PET-MAD had chosen and relaxed. The free sheet's HSE06 band edges, with spin–orbit shifts from r²SCAN in VASP, are placed by the electrostatic potential at the sheet's innermost atoms. The values are the cells' weighted mean.", "check_against_measurements": {"summary": "Against published spectra of 18 monolayers on clean conductors (such as those of Bruix et al.), hole barriers were 0.20 eV off (root mean square, and 0.64 at worst), and the change from one channel to another 0.13 eV off, while three monolayer transistors' electron barriers (Xing et al. and Liu et al.) were 0.16 to 0.63 eV under the calculated ones. The change from one contact to another is much less sure: in those spectra it was 0.23 eV off, no better than predicting no change (0.20), and in devices, mostly of thicker flakes that were calculated as one sheet, it was 0.34 eV off against 0.42, a gain that rests on one laboratory's series, with only 5 of 14 large calculated changes measured at half their size or more. One more measured contact gave no result, as its relaxation didn't settle. A later comparison, with one spectrum each of MoSSe, WSSe, PtTe₂, phosphorene, arsenene and PbI₂ (such as that of Sakano et al.), was worse: their hole barriers were 0.38 eV off (0.73 for phosphorene), and a change of channel 0.41 eV, against 0.73 for predicting none. Beyond those, only the dichalcogenides of Mo and W, PtSe₂, InSe and GaSe were compared. The other properties, the metallic compounds and most of the other contacts weren't.", "properties": {"electron barrier": {"bar": "missed, with an error of 0.23 eV in a change of contact in spectra, against 0.20 for predicting no change, though it met the bar in devices and, over all the spectra, for a change of channel", "least_change_taken_as_resolved": "0.45 eV"}, "hole barrier": {"bar": "missed, with an error of 0.23 eV in a change of contact in spectra, against 0.20 for predicting no change, though it met the bar in devices and, over all the spectra, for a change of channel", "least_change_taken_as_resolved": "0.45 eV"}}, "failed": {"a barrier's change between two contacts, against spectra": "an error in a change of 0.23 eV, against a bar of 0.40 and 0.20 for predicting no change, though it beat that against devices"}}, "limits": "This is an ideal, clean and static contact to an undoped sheet, unlike a metal that is evaporated straight onto one. The free sheet's edges are moved rigidly, which leaves out the contact's screening of the gap and the mixing of their states. Barriers read from transistors can be far lower. Only pure Fe, Co and Ni have spin, and no charge density wave is looked for, though a contact's free top layer can relax into one. The sheet can shift one thin slab's work function by up to about 0.3 eV.", "definitions": "The electron barrier is the sheet's conduction edge less the Fermi level, and the hole barrier the Fermi level less its valence edge. The spacing is between the two facing planes of atoms. The work of separation parts the two without letting either relax.", "free_sheet": {"structure": "MoSi₂N₄ type (α₁)", "lattice_A": [2.892, 2.892], "ionisation_energy_eV": 5.548, "electron_affinity_eV": 2.854}, "values": {"electron_barrier_eV": 1.88, "hole_barrier_eV": 0.814, "work_function_of_slab_underside_eV": 5.793, "vacuum_level_change_on_adding_sheet_eV": -1.056, "rigid_work_of_separation_J_per_m2": 0.576, "spacing_between_outer_planes_A": 2.981}, "cells": [{"contact_thickness": "5 planes", "contact_strains": [0.042, -0.0156], "area_A2": 86.91, "weight": 0.5, "values": {"electron_barrier_eV": 1.877, "hole_barrier_eV": 0.817, "work_function_of_slab_underside_eV": 5.788, "vacuum_level_change_on_adding_sheet_eV": -1.055, "rigid_work_of_separation_J_per_m2": 0.575, "spacing_between_outer_planes_A": 2.983}, "largest_force_eV_per_A": 0.01, "structure_from_learned_potential": {"cell_A": [[-8.676, 0.0, 0.0], [2.892, -10.018, 0.0], [0.0, 0.0, 31.563]], "symbols": ["W", "N", "Si", "N", "N", "Si", "N", "W", "N", "Si", "N", "N", "Si", "N", "W", "N", "Si", "N", "N", "Si", "N", "W", "N", "Si", "N", "N", "Si", "N", "W", "N", "Si", "N", "N", "Si", "N", "W", "N", "Si", "N", "N", "Si", "N", "W", "N", "Si", "N", "N", "Si", "N", "W", "N", "Si", "N", "N", "Si", "N", "W", "N", "Si", "N", "N", "Si", "N", "W", "N", "Si", "N", "N", "Si", "N", "W", "N", "Si", "N", "N", "Si", "N", "W", "N", "Si", "N", "N", "Si", "N", "Pt", "Pt", "Pt", "Pt", "Pt", "Pt", "Pt", "Pt", "Pt", "Pt", "Pt", "Pt", "Pt", "Pt", "Pt", "Pt", "Pt", "Pt", "Pt", "Pt", "Pt", "Pt", "Pt", "Pt", "Pt", "Pt", "Pt", "Pt", "Pt", "Pt", "Pt", "Pt", "Pt", "Pt", "Pt", "Pt", "Pt", "Pt", "Pt", "Pt", "Pt", "Pt", "Pt", "Pt", "Pt", "Pt", "Pt", "Pt", "Pt", "Pt", "Pt", "Pt", "Pt", "Pt", "Pt"], "positions_A": [[-9.181, -11.41, 21.058], [-9.182, -9.74, 22.33], [-9.181, -9.741, 24.055], [-7.735, -10.576, 24.563], [-9.183, -9.74, 19.797], [-9.179, -9.74, 18.068], [-7.734, -10.571, 17.59], [-10.627, -8.903, 21.06], [-10.626, -7.233, 22.328], [-10.626, -7.236, 24.054], [-9.18, -8.071, 24.563], [-10.626, -7.23, 19.79], [-10.623, -7.238, 18.059], [-9.176, -8.073, 17.589], [-12.071, -6.399, 21.06], [-12.072, -4.729, 22.326], [-12.073, -4.732, 24.053], [-10.626, -5.566, 24.56], [-12.067, -4.733, 19.789], [-12.071, -4.731, 18.058], [-10.624, -5.568, 17.557], [-6.289, -11.409, 21.058], [-6.29, -9.74, 22.33], [-6.289, -9.741, 24.056], [-4.843, -10.576, 24.562], [-6.288, -9.739, 19.796], [-6.288, -9.738, 18.066], [-4.842, -10.572, 17.579], [-7.735, -8.904, 21.061], [-7.735, -7.233, 22.328], [-7.735, -7.236, 24.054], [-6.289, -8.07, 24.563], [-7.734, -7.233, 19.794], [-7.731, -7.239, 18.064], [-6.285, -8.071, 17.591], [-9.18, -6.398, 21.056], [-9.18, -4.729, 22.324], [-9.181, -4.732, 24.051], [-7.735, -5.565, 24.561], [-9.181, -4.729, 19.78], [-9.177, -4.732, 18.046], [-7.73, -5.571, 17.57], [-10.625, -3.895, 21.055], [-10.627, -2.226, 22.327], [-10.627, -2.228, 24.053], [-9.18, -3.062, 24.56], [-10.624, -2.228, 19.788], [-10.629, -2.223, 18.055], [-9.182, -3.058, 17.554], [-3.398, -11.409, 21.057], [-3.397, -9.74, 22.329], [-3.397, -9.741, 24.055], [-1.951, -10.576, 24.563], [-3.398, -9.738, 19.793], [-3.395, -9.741, 18.062], [-1.95, -10.574, 17.584], [-4.842, -8.904, 21.062], [-4.843, -7.234, 22.33], [-4.843, -7.236, 24.055], [-3.396, -8.07, 24.562], [-4.839, -7.234, 19.796], [-4.84, -7.237, 18.066], [-3.394, -8.072, 17.582], [-6.288, -6.399, 21.059], [-6.289, -4.729, 22.326], [-6.289, -4.732, 24.053], [-4.843, -5.565, 24.561], [-6.289, -4.73, 19.787], [-6.286, -4.732, 18.056], [-4.84, -5.567, 17.582], [-7.735, -3.895, 21.054], [-7.736, -2.227, 22.326], [-7.735, -2.228, 24.052], [-6.289, -3.062, 24.561], [-7.738, -2.227, 19.784], [-7.735, -2.225, 18.053], [-6.289, -3.062, 17.566], [-4.842, -3.896, 21.056], [-4.844, -2.227, 22.327], [-4.843, -2.228, 24.054], [-3.397, -3.062, 24.561], [-4.847, -2.228, 19.79], [-4.843, -2.225, 18.06], [-3.399, -3.06, 17.583], [1.044, -6.393, 14.697], [0.26, -9.115, 14.68], [-0.009, -0.004, 14.68], [-0.786, -2.733, 14.744], [-1.568, -5.454, 14.742], [-2.355, -8.184, 14.683], [-3.415, -1.812, 14.685], [-4.198, -4.543, 14.67], [-4.995, -7.288, 14.66], [-6.053, -0.906, 14.676], [-6.84, -3.656, 14.704], [-5.915, -5.464, 12.788], [1.972, -8.196, 12.788], [-4.075, -9.107, 12.788], [-7.755, -1.821, 12.788], [0.131, -4.554, 12.788], [-0.657, -7.286, 12.788], [-1.709, -0.911, 12.788], [-2.498, -3.643, 12.788], [-3.286, -6.375, 12.788], [-4.338, 0.0, 12.788], [-5.126, -2.732, 12.788], [-4.206, -4.554, 10.842], [-4.995, -7.286, 10.842], [-2.366, -8.196, 10.842], [-6.047, -0.911, 10.842], [-6.835, -3.643, 10.842], [1.052, -6.375, 10.842], [0.0, 0.0, 10.842], [-0.789, -2.732, 10.842], [-1.577, -5.464, 10.842], [0.263, -9.107, 10.842], [-3.418, -1.821, 10.842], [-2.498, -3.643, 8.894], [-3.286, -6.375, 8.894], [-0.657, -7.286, 8.894], [-1.446, -10.018, 8.894], [-5.126, -2.732, 8.894], [-5.915, -5.464, 8.894], [-4.075, -9.107, 8.894], [-7.755, -1.821, 8.894], [0.131, -4.554, 8.894], [1.972, -8.196, 8.894], [-1.709, -0.911, 8.894], [-0.789, -2.732, 7.0], [-1.577, -5.464, 7.0], [1.052, -6.375, 7.0], [0.263, -9.107, 7.0], [-3.418, -1.821, 7.0], [-4.206, -4.554, 7.0], [-2.366, -8.196, 7.0], [-6.047, -0.911, 7.0], [-6.835, -3.643, 7.0], [-4.995, -7.286, 7.0], [0.0, 0.0, 7.0]]}, "structure_after_dft": {"cell_A": [[-8.676, 0.0, 0.0], [2.892, -10.018, 0.0], [0.0, 0.0, 31.563]], "symbols": ["W", "N", "Si", "N", "N", "Si", "N", "W", "N", "Si", "N", "N", "Si", "N", "W", "N", "Si", "N", "N", "Si", "N", "W", "N", "Si", "N", "N", "Si", "N", "W", "N", "Si", "N", "N", "Si", "N", "W", "N", "Si", "N", "N", "Si", "N", "W", "N", "Si", "N", "N", "Si", "N", "W", "N", "Si", "N", "N", "Si", "N", "W", "N", "Si", "N", "N", "Si", "N", "W", "N", "Si", "N", "N", "Si", "N", "W", "N", "Si", "N", "N", "Si", "N", "W", "N", "Si", "N", "N", "Si", "N", "Pt", "Pt", "Pt", "Pt", "Pt", "Pt", "Pt", "Pt", "Pt", "Pt", "Pt", "Pt", "Pt", "Pt", "Pt", "Pt", "Pt", "Pt", "Pt", "Pt", "Pt", "Pt", "Pt", "Pt", "Pt", "Pt", "Pt", "Pt", "Pt", "Pt", "Pt", "Pt", "Pt", "Pt", "Pt", "Pt", "Pt", "Pt", "Pt", "Pt", "Pt", "Pt", "Pt", "Pt", "Pt", "Pt", "Pt", "Pt", "Pt", "Pt", "Pt", "Pt", "Pt", "Pt", "Pt"], "positions_A": [[-9.19, -11.419, 21.07], [-9.19, -9.749, 22.322], [-9.19, -9.749, 24.056], [-7.744, -10.584, 24.55], [-9.191, -9.749, 19.822], [-9.191, -9.75, 18.087], [-7.745, -10.582, 17.612], [-10.636, -8.913, 21.071], [-10.635, -7.243, 22.321], [-10.635, -7.244, 24.055], [-9.189, -8.079, 24.549], [-10.635, -7.242, 19.818], [-10.633, -7.247, 18.083], [-9.188, -8.082, 17.609], [-12.081, -6.409, 21.07], [-12.081, -4.74, 22.32], [-12.081, -4.74, 24.055], [-10.635, -5.574, 24.549], [-12.079, -4.741, 19.817], [-12.081, -4.738, 18.081], [-10.633, -5.575, 17.59], [-6.298, -11.418, 21.071], [-6.298, -9.749, 22.322], [-6.298, -9.749, 24.056], [-4.852, -10.584, 24.55], [-6.297, -9.749, 19.822], [-6.3, -9.748, 18.086], [-4.853, -10.583, 17.605], [-7.744, -8.914, 21.071], [-7.743, -7.244, 22.321], [-7.743, -7.244, 24.056], [-6.297, -8.079, 24.55], [-7.744, -7.244, 19.821], [-7.742, -7.248, 18.085], [-6.296, -8.079, 17.612], [-9.189, -6.409, 21.07], [-9.189, -4.74, 22.32], [-9.189, -4.74, 24.055], [-7.743, -5.574, 24.549], [-9.19, -4.739, 19.815], [-9.187, -4.74, 18.08], [-7.742, -5.578, 17.599], [-10.635, -3.905, 21.069], [-10.636, -2.236, 22.321], [-10.635, -2.235, 24.056], [-9.19, -3.07, 24.549], [-10.634, -2.237, 19.82], [-10.638, -2.232, 18.085], [-9.192, -3.068, 17.592], [-3.406, -11.418, 21.07], [-3.406, -9.749, 22.322], [-3.406, -9.749, 24.056], [-1.96, -10.584, 24.55], [-3.407, -9.748, 19.821], [-3.406, -9.749, 18.086], [-1.962, -10.585, 17.608], [-4.852, -8.914, 21.071], [-4.851, -7.244, 22.321], [-4.852, -7.244, 24.056], [-3.406, -8.079, 24.549], [-4.85, -7.244, 19.819], [-4.851, -7.245, 18.082], [-3.403, -8.08, 17.604], [-6.297, -6.41, 21.07], [-6.297, -4.74, 22.32], [-6.298, -4.74, 24.055], [-4.852, -5.574, 24.549], [-6.298, -4.74, 19.818], [-6.297, -4.742, 18.084], [-4.85, -5.574, 17.605], [-7.744, -3.905, 21.069], [-7.744, -2.236, 22.321], [-7.744, -2.235, 24.056], [-6.298, -3.07, 24.549], [-7.745, -2.236, 19.818], [-7.745, -2.234, 18.084], [-6.301, -3.072, 17.598], [-4.851, -3.906, 21.069], [-4.852, -2.236, 22.321], [-4.852, -2.236, 24.056], [-3.406, -3.07, 24.549], [-4.854, -2.237, 19.82], [-4.854, -2.235, 18.085], [-3.408, -3.068, 17.605], [1.049, -6.377, 14.626], [0.261, -9.109, 14.614], [-0.002, 0.002, 14.616], [-0.787, -2.731, 14.641], [-1.577, -5.462, 14.643], [-2.366, -8.192, 14.617], [-3.415, -1.823, 14.612], [-4.205, -4.555, 14.613], [-4.998, -7.285, 14.609], [-6.045, -0.908, 14.611], [-6.833, -3.644, 14.626], [-5.915, -5.464, 12.726], [1.972, -8.196, 12.726], [-4.075, -9.107, 12.726], [-7.755, -1.821, 12.726], [0.131, -4.554, 12.726], [-0.657, -7.286, 12.726], [-1.709, -0.911, 12.726], [-2.498, -3.643, 12.726], [-3.286, -6.375, 12.726], [-4.338, 0.0, 12.726], [-5.126, -2.732, 12.726], [-4.206, -4.554, 10.821], [-4.995, -7.286, 10.821], [-2.366, -8.196, 10.821], [-6.047, -0.911, 10.821], [-6.835, -3.643, 10.821], [1.052, -6.375, 10.821], [0.0, 0.0, 10.821], [-0.789, -2.732, 10.821], [-1.577, -5.464, 10.821], [0.263, -9.107, 10.821], [-3.418, -1.821, 10.821], [-2.498, -3.643, 8.914], [-3.286, -6.375, 8.914], [-0.657, -7.286, 8.914], [-1.446, -10.018, 8.914], [-5.126, -2.732, 8.914], [-5.915, -5.464, 8.914], [-4.075, -9.107, 8.914], [-7.755, -1.821, 8.914], [0.131, -4.554, 8.914], [1.972, -8.196, 8.914], [-1.709, -0.911, 8.914], [-0.789, -2.732, 7.03], [-1.577, -5.464, 7.03], [1.052, -6.375, 7.03], [0.263, -9.107, 7.03], [-3.418, -1.821, 7.03], [-4.206, -4.554, 7.03], [-2.366, -8.196, 7.03], [-6.047, -0.911, 7.03], [-6.835, -3.643, 7.03], [-4.995, -7.286, 7.03], [0.0, 0.0, 7.03]]}}, {"contact_thickness": "6 planes", "contact_strains": [0.042, -0.0156], "area_A2": 86.91, "weight": 0.5, "values": {"electron_barrier_eV": 1.883, "hole_barrier_eV": 0.811, "work_function_of_slab_underside_eV": 5.798, "vacuum_level_change_on_adding_sheet_eV": -1.056, "rigid_work_of_separation_J_per_m2": 0.577, "spacing_between_outer_planes_A": 2.979}, "largest_force_eV_per_A": 0.009, "structure_from_learned_potential": {"cell_A": [[-8.676, 0.0, 0.0], [2.892, -10.018, 0.0], [0.0, 0.0, 33.524]], "symbols": ["W", "N", "Si", "N", "N", "Si", "N", "W", "N", "Si", "N", "N", "Si", "N", "W", "N", "Si", "N", "N", "Si", "N", "W", "N", "Si", "N", "N", "Si", "N", "W", "N", "Si", "N", "N", "Si", "N", "W", "N", "Si", "N", "N", "Si", "N", "W", "N", "Si", "N", "N", "Si", "N", "W", "N", "Si", "N", "N", "Si", "N", "W", "N", "Si", "N", "N", "Si", "N", "W", "N", "Si", "N", "N", "Si", "N", "W", "N", "Si", "N", "N", "Si", "N", "W", "N", "Si", "N", "N", "Si", "N", "Pt", "Pt", "Pt", "Pt", "Pt", "Pt", "Pt", "Pt", "Pt", "Pt", "Pt", "Pt", "Pt", "Pt", "Pt", "Pt", "Pt", "Pt", "Pt", "Pt", "Pt", "Pt", "Pt", "Pt", "Pt", "Pt", "Pt", "Pt", "Pt", "Pt", "Pt", "Pt", "Pt", "Pt", "Pt", "Pt", "Pt", "Pt", "Pt", "Pt", "Pt", "Pt", "Pt", "Pt", "Pt", "Pt", "Pt", "Pt", "Pt", "Pt", "Pt", "Pt", "Pt", "Pt", "Pt", "Pt", "Pt", "Pt", "Pt", "Pt", "Pt", "Pt", "Pt", "Pt", "Pt", "Pt"], "positions_A": [[-9.179, -11.409, 23.019], [-9.181, -9.739, 24.29], [-9.18, -9.741, 26.016], [-7.734, -10.575, 26.524], [-9.182, -9.739, 21.757], [-9.178, -9.739, 20.028], [-7.733, -10.57, 19.55], [-10.625, -8.903, 23.02], [-10.625, -7.233, 24.289], [-10.625, -7.236, 26.015], [-9.179, -8.07, 26.524], [-10.625, -7.23, 21.751], [-10.622, -7.238, 20.019], [-9.175, -8.073, 19.55], [-12.07, -6.399, 23.02], [-12.071, -4.728, 24.287], [-12.072, -4.731, 26.013], [-10.625, -5.565, 26.521], [-12.066, -4.732, 21.749], [-12.07, -4.731, 20.019], [-10.622, -5.567, 19.518], [-6.288, -11.409, 23.018], [-6.289, -9.739, 24.291], [-6.288, -9.741, 26.017], [-4.842, -10.575, 26.523], [-6.286, -9.738, 21.757], [-6.287, -9.738, 20.027], [-4.841, -10.571, 19.539], [-7.733, -8.903, 23.022], [-7.734, -7.233, 24.289], [-7.734, -7.236, 26.016], [-6.288, -8.07, 26.524], [-7.732, -7.233, 21.754], [-7.73, -7.238, 20.025], [-6.284, -8.07, 19.551], [-9.178, -6.398, 23.017], [-9.179, -4.729, 24.285], [-9.18, -4.731, 26.012], [-7.734, -5.565, 26.522], [-9.179, -4.728, 21.74], [-9.176, -4.731, 20.007], [-7.728, -5.57, 19.53], [-10.624, -3.895, 23.016], [-10.626, -2.226, 24.287], [-10.626, -2.227, 26.014], [-9.179, -3.062, 26.521], [-10.623, -2.228, 21.748], [-10.628, -2.223, 20.015], [-9.181, -3.057, 19.515], [-3.397, -11.409, 23.018], [-3.396, -9.739, 24.29], [-3.396, -9.741, 26.016], [-1.95, -10.575, 26.524], [-3.397, -9.738, 21.754], [-3.393, -9.74, 20.022], [-1.948, -10.574, 19.544], [-4.841, -8.904, 23.022], [-4.842, -7.233, 24.29], [-4.842, -7.236, 26.016], [-3.395, -8.07, 26.523], [-4.838, -7.234, 21.756], [-4.839, -7.236, 20.027], [-3.393, -8.071, 19.542], [-6.287, -6.398, 23.02], [-6.288, -4.728, 24.287], [-6.288, -4.731, 26.013], [-4.842, -5.565, 26.522], [-6.288, -4.73, 21.747], [-6.284, -4.731, 20.016], [-4.838, -5.567, 19.542], [-7.733, -3.895, 23.014], [-7.734, -2.226, 24.286], [-7.734, -2.227, 26.013], [-6.288, -3.061, 26.522], [-7.736, -2.226, 21.745], [-7.733, -2.224, 20.013], [-6.288, -3.061, 19.526], [-4.841, -3.896, 23.017], [-4.843, -2.226, 24.288], [-4.842, -2.227, 26.014], [-3.396, -3.061, 26.522], [-4.846, -2.228, 21.75], [-4.841, -2.225, 20.02], [-3.398, -3.06, 19.543], [1.044, -6.393, 16.655], [0.26, -9.115, 16.638], [-0.009, -0.004, 16.637], [-0.786, -2.732, 16.701], [-1.567, -5.453, 16.7], [-2.355, -8.184, 16.641], [-3.416, -1.812, 16.643], [-4.198, -4.543, 16.628], [-4.995, -7.288, 16.618], [-6.054, -0.906, 16.634], [-6.841, -3.656, 16.662], [-5.915, -5.464, 14.747], [1.972, -8.196, 14.747], [-4.075, -9.107, 14.747], [-7.755, -1.821, 14.747], [0.131, -4.554, 14.747], [-0.657, -7.286, 14.747], [-1.709, -0.911, 14.747], [-2.498, -3.643, 14.747], [-3.286, -6.375, 14.747], [-4.338, 0.0, 14.747], [-5.126, -2.732, 14.747], [-4.206, -4.554, 12.799], [-4.995, -7.286, 12.799], [-2.366, -8.196, 12.799], [-6.047, -0.911, 12.799], [-6.835, -3.643, 12.799], [1.052, -6.375, 12.799], [0.0, 0.0, 12.799], [-0.789, -2.732, 12.799], [-1.577, -5.464, 12.799], [0.263, -9.107, 12.799], [-3.418, -1.821, 12.799], [-2.498, -3.643, 10.843], [-3.286, -6.375, 10.843], [-0.657, -7.286, 10.843], [-1.446, -10.018, 10.843], [-5.126, -2.732, 10.843], [-5.915, -5.464, 10.843], [-4.075, -9.107, 10.843], [-7.755, -1.821, 10.843], [0.131, -4.554, 10.843], [1.972, -8.196, 10.843], [-1.709, -0.911, 10.843], [-0.789, -2.732, 8.892], [-1.577, -5.464, 8.892], [1.052, -6.375, 8.892], [0.263, -9.107, 8.892], [-3.418, -1.821, 8.892], [-4.206, -4.554, 8.892], [-2.366, -8.196, 8.892], [-6.047, -0.911, 8.892], [-6.835, -3.643, 8.892], [-4.995, -7.286, 8.892], [0.0, 0.0, 8.892], [-7.755, -1.821, 7.0], [0.131, -4.554, 7.0], [-5.915, -5.464, 7.0], [1.972, -8.196, 7.0], [-1.709, -0.911, 7.0], [-2.498, -3.643, 7.0], [-0.657, -7.286, 7.0], [-1.446, -10.018, 7.0], [-5.126, -2.732, 7.0], [-3.286, -6.375, 7.0], [-4.075, -9.107, 7.0]]}, "structure_after_dft": {"cell_A": [[-8.676, 0.0, 0.0], [2.892, -10.018, 0.0], [0.0, 0.0, 33.524]], "symbols": ["W", "N", "Si", "N", "N", "Si", "N", "W", "N", "Si", "N", "N", "Si", "N", "W", "N", "Si", "N", "N", "Si", "N", "W", "N", "Si", "N", "N", "Si", "N", "W", "N", "Si", "N", "N", "Si", "N", "W", "N", "Si", "N", "N", "Si", "N", "W", "N", "Si", "N", "N", "Si", "N", "W", "N", "Si", "N", "N", "Si", "N", "W", "N", "Si", "N", "N", "Si", "N", "W", "N", "Si", "N", "N", "Si", "N", "W", "N", "Si", "N", "N", "Si", "N", "W", "N", "Si", "N", "N", "Si", "N", "Pt", "Pt", "Pt", "Pt", "Pt", "Pt", "Pt", "Pt", "Pt", "Pt", "Pt", "Pt", "Pt", "Pt", "Pt", "Pt", "Pt", "Pt", "Pt", "Pt", "Pt", "Pt", "Pt", "Pt", "Pt", "Pt", "Pt", "Pt", "Pt", "Pt", "Pt", "Pt", "Pt", "Pt", "Pt", "Pt", "Pt", "Pt", "Pt", "Pt", "Pt", "Pt", "Pt", "Pt", "Pt", "Pt", "Pt", "Pt", "Pt", "Pt", "Pt", "Pt", "Pt", "Pt", "Pt", "Pt", "Pt", "Pt", "Pt", "Pt", "Pt", "Pt", "Pt", "Pt", "Pt", "Pt"], "positions_A": [[-9.189, -11.418, 23.022], [-9.189, -9.749, 24.273], [-9.188, -9.748, 26.007], [-7.742, -10.583, 26.501], [-9.19, -9.749, 21.774], [-9.19, -9.75, 20.039], [-7.744, -10.582, 19.565], [-10.634, -8.913, 23.022], [-10.634, -7.243, 24.272], [-10.634, -7.244, 26.006], [-9.188, -8.078, 26.501], [-10.634, -7.242, 21.77], [-10.631, -7.246, 20.035], [-9.186, -8.081, 19.561], [-12.08, -6.409, 23.022], [-12.08, -4.739, 24.272], [-12.08, -4.739, 26.006], [-10.634, -5.574, 26.5], [-12.077, -4.74, 21.769], [-12.08, -4.738, 20.033], [-10.631, -5.574, 19.543], [-6.297, -11.418, 23.022], [-6.297, -9.748, 24.274], [-6.296, -9.748, 26.008], [-4.85, -10.583, 26.501], [-6.296, -9.748, 21.774], [-6.298, -9.747, 20.038], [-4.852, -10.582, 19.558], [-7.743, -8.914, 23.023], [-7.742, -7.243, 24.273], [-7.742, -7.244, 26.007], [-6.296, -8.078, 26.501], [-7.742, -7.243, 21.773], [-7.74, -7.248, 20.038], [-6.295, -8.079, 19.564], [-9.188, -6.409, 23.021], [-9.188, -4.739, 24.272], [-9.188, -4.739, 26.006], [-7.742, -5.574, 26.5], [-9.188, -4.739, 21.767], [-9.186, -4.74, 20.032], [-7.741, -5.578, 19.551], [-10.634, -3.905, 23.021], [-10.634, -2.235, 24.273], [-10.634, -2.235, 26.007], [-9.188, -3.07, 26.5], [-10.633, -2.236, 21.772], [-10.637, -2.232, 20.037], [-9.191, -3.068, 19.544], [-3.405, -11.418, 23.022], [-3.404, -9.748, 24.273], [-3.404, -9.748, 26.007], [-1.959, -10.583, 26.501], [-3.406, -9.748, 21.773], [-3.405, -9.749, 20.038], [-1.961, -10.584, 19.56], [-4.851, -8.913, 23.023], [-4.85, -7.243, 24.273], [-4.85, -7.244, 26.007], [-3.404, -8.078, 26.5], [-4.848, -7.244, 21.771], [-4.85, -7.245, 20.034], [-3.401, -8.08, 19.556], [-6.296, -6.409, 23.022], [-6.296, -4.739, 24.272], [-6.296, -4.739, 26.006], [-4.85, -5.574, 26.5], [-6.297, -4.74, 21.77], [-6.295, -4.741, 20.036], [-4.849, -5.573, 19.557], [-7.742, -3.905, 23.021], [-7.742, -2.236, 24.272], [-7.742, -2.235, 26.007], [-6.296, -3.07, 26.5], [-7.744, -2.236, 21.77], [-7.744, -2.233, 20.036], [-6.3, -3.072, 19.55], [-4.85, -3.905, 23.021], [-4.851, -2.236, 24.272], [-4.85, -2.235, 26.007], [-3.404, -3.07, 26.5], [-4.853, -2.236, 21.772], [-4.853, -2.235, 20.037], [-3.407, -3.068, 19.557], [1.049, -6.377, 16.582], [0.26, -9.109, 16.569], [-0.002, 0.002, 16.572], [-0.787, -2.731, 16.597], [-1.577, -5.462, 16.599], [-2.366, -8.192, 16.573], [-3.416, -1.823, 16.567], [-4.205, -4.555, 16.569], [-4.998, -7.285, 16.564], [-6.045, -0.908, 16.567], [-6.834, -3.644, 16.582], [-5.915, -5.464, 14.684], [1.972, -8.196, 14.684], [-4.075, -9.107, 14.684], [-7.755, -1.821, 14.684], [0.131, -4.554, 14.684], [-0.657, -7.286, 14.684], [-1.709, -0.911, 14.684], [-2.498, -3.643, 14.684], [-3.286, -6.375, 14.684], [-4.338, 0.0, 14.684], [-5.126, -2.732, 14.684], [-4.206, -4.554, 12.77], [-4.995, -7.286, 12.77], [-2.366, -8.196, 12.77], [-6.047, -0.911, 12.77], [-6.835, -3.643, 12.77], [1.052, -6.375, 12.77], [0.0, 0.0, 12.77], [-0.789, -2.732, 12.77], [-1.577, -5.464, 12.77], [0.263, -9.107, 12.77], [-3.418, -1.821, 12.77], [-2.498, -3.643, 10.848], [-3.286, -6.375, 10.848], [-0.657, -7.286, 10.848], [-1.446, -10.018, 10.848], [-5.126, -2.732, 10.848], [-5.915, -5.464, 10.848], [-4.075, -9.107, 10.848], [-7.755, -1.821, 10.848], [0.131, -4.554, 10.848], [1.972, -8.196, 10.848], [-1.709, -0.911, 10.848], [-0.789, -2.732, 8.932], [-1.577, -5.464, 8.932], [1.052, -6.375, 8.932], [0.263, -9.107, 8.932], [-3.418, -1.821, 8.932], [-4.206, -4.554, 8.932], [-2.366, -8.196, 8.932], [-6.047, -0.911, 8.932], [-6.835, -3.643, 8.932], [-4.995, -7.286, 8.932], [0.0, 0.0, 8.932], [-7.755, -1.821, 7.05], [0.131, -4.554, 7.05], [-5.915, -5.464, 7.05], [1.972, -8.196, 7.05], [-1.709, -0.911, 7.05], [-2.498, -3.643, 7.05], [-0.657, -7.286, 7.05], [-1.446, -10.018, 7.05], [-5.126, -2.732, 7.05], [-3.286, -6.375, 7.05], [-4.075, -9.107, 7.05]]}}], "run_times": ["starting structure from the learned potential PET-MAD, 2 runs (139 to 150 atoms): 96 to 153 s each on 16 vCPUs (AMD EPYC, Intel Xeon).", "r²SCAN+rVV10 relaxation in our DFT code, 2 runs (139 to 150 atoms): 656 to 1,579 s each on 60 vCPUs (AMD EPYC).", "r²SCAN+rVV10 single point in our DFT code, 2 runs (139 to 150 atoms): 387 to 432 s each on 60 vCPUs (AMD EPYC).", "r²SCAN+rVV10 single points on the whole and its two parts in our DFT code, 2 runs (139 to 150 atoms): 200 to 206 s each on 60 vCPUs (AMD EPYC)."]}